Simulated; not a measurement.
{"formula": "K3Na2SnP3", "space_group": "Cmce", "property": "point defect", "of": {"defect": "Na on K's site", "site": ["K", "8f", 0, 0.2359, 0.1802]}, "method": {"name": "r²SCAN+rVV10 supercell at one k-point, searched from several starting structures in PBEsol, corrected for its size, and set against HSE06's band edges", "program": "VASP 6.6.1, with our DFT code for the band edges and the permittivity, and pydefect 0.10.1 for the correction", "known_error": "This sort of defect wasn't checked systematically, but donors' levels deeper than 0.1 eV were 0.4 eV from measured ones on average, and anion vacancies' 0.6 eV, and localised holes were up to 0.8 eV too deep; formation energies were 0.5 eV off for Schottky and Frenkel pairs, nearly all in halides, and a like calculation of neutral oxygen vacancies was 0.8 eV off."}, "notes": ["Charges from +2 to −2 were calculated, in a supercell of 72 atoms whose images lie 10.5 Å apart. There, at one mean-value k-point, away from Γ, VASP relaxed 19 defect structures with PBEsol, and then, with r²SCAN+rVV10, the best at each charge that the defect held. A relaxation stops, often at its first step in the second functional, once it is predicted to gain under 4 meV more in the first or 8 meV in the second, and that gain is counted. One that runs out of steps may have up to 50 meV left. The size correction (after Kumagai and Oba) uses a static permittivity of 8.6 to 13.2 by axis. Of two sites it is on the one that is lowest at a charge of 0, by 0.07 eV in PBEsol. Its other charges were started only there, and on another site its levels may differ.", "The remaining notes are on the crystal's structure and ground state.", "The gap in r²SCAN+rVV10 is typically 20 to 30% too narrow, by our tests."], "caution": "Some of these results are doubtful; see the notes after them.", "structure": {"cell": {"a": 19.827, "b": 6.617, "c": 14.904}, "sites": [["K", "8f", 0, 0.2359, 0.1802], ["K", "16g", 0.1673, 0.228, 0.8239], ["Na", "8d", 0.0808, 0, 0], ["Na", "8d", 0.2446, 0, 0], ["Sn", "8d", 0.4114, 0, 0], ["P", "8f", 0, 0.2043, 0.407], ["P", "16g", 0.1583, 0.2205, 0.604]], "relaxed_in": "r²SCAN+rVV10", "starting_structure": "a calculated one from the Materials Project"}, "values": {"host_band_gap_eV": 1.82, "stable_charges": [1, 0], "transition_levels": [{"charges": "+1/0", "above_valence_band_eV": 0.11, "below_conduction_band_eV": 1.71}], "formation_energy_with_fermi_level_at_valence_band_top_eV": {"+2": 0.31, "+1": 0.03, "0": 0.14, "-1": 2.38, "-2": 4.67}, "formation_energy_with_fermi_level_in_mid_gap_eV": 0.14, "growth_for_these_energies": {"favours_the_defect": "most", "chemical_potentials_from_elements_at_0_K_eV": {"Na": -0.41, "K": -0.55}, "in_equilibrium_with": ["solid Na₅SnP₃ from the Materials Project"]}, "opposite_growth": {"chemical_potentials_from_elements_at_0_K_eV": {"Na": -0.29, "K": -0.15}, "in_equilibrium_with": ["solid K₅SnP₃ (structure by analogy)"], "adds_to_formation_energy_eV": 0.29}, "unpaired_electrons": {"+1": 1, "0": 0}}, "ground_state": {"method": "r²SCAN+rVV10", "program": "our DFT code", "energy_above_hull_meV_per_atom": 0, "magnetic_order": "none"}, "notes_on_the_results": {"notes": ["Aligned by the mean electrostatic potential, HSE06's valence-band top lies 0.27 eV below r²SCAN+rVV10's, and its conduction-band bottom 0.10 eV above r²SCAN+rVV10's, whose gap is 1.45 eV with the supercell's settings. These values leave out spin–orbit coupling, which hardly changes the ground state's gap. Unless it is said below, a deep level stays put while those edges move, so its depth changes by that edge's shift.", "At the level (+1/0) the hole is localised on a single P (one with 5 K, 3 Na and 1 Sn neighbours). Its energy is taken from the orbital that it empties, in the distorted cell with that orbital filled, since r²SCAN would spread it out, and moves with the valence-band top from r²SCAN to HSE06. In our tests holes that spread this far over their neighbours came out 0.2 to 0.3 eV too deep in a cell of the usual size. No negative state was found to be stable in the gap (though the crossing (0/−1) lies only 0.41 eV inside the conduction band).", "At a charge of 0, it has 4 P at 3.06 to 3.47 Å, 2 Sn at 3.45 Å, 2 Na at 3.50 Å and 4 K at 3.76 to 4.09 Å, where K had 5 P at 3.35 to 3.75 Å, 2 Na at 3.49 Å, 2 Sn at 3.65 Å and 4 K at 3.91 to 3.96 Å (of which 1 P is now 3.98 Å away), and lies 0.3 Å off the site. At a charge of +1 the defect has the localised hole. 42% of its orbital is on one P, with 26% in all on two more P, up to 4.7 Å away. The first P's bond to Sn, of 2.54 Å, lengthens by 0.04 Å, its 3 bonds to Na, of 2.85 to 2.95 Å, lengthen by between 0.03 and 0.10 Å, and its 5 bonds to K, of 3.30 to 3.63 Å, lengthen by between 0.02 and 0.12 Å.", "At a charge of +2 it or the atoms near it can rearrange, but the best such structure that was found misses being stable by 0.28 eV where it comes nearest: it has 5 P at 2.85 to 3.72 Å, 1 Na at 3.48 Å, 3 K at 3.56 to 3.91 Å and 1 Sn at 3.71 Å, where K had 5 P at 3.35 to 3.75 Å, 2 Na at 3.49 Å, 2 Sn at 3.65 Å and 4 K at 3.91 to 3.96 Å (of which 1 K is now 4.18 Å away, 1 Na is now 3.70 Å away and 1 Sn is now 4.58 Å away), and lies 0.6 Å off the site, and one P atom has moved 1.7 Å towards the defect's site, and two P have formed a bond of 2.29 Å.", "These further numbers aren't settled. The distortion that traps the hole costs 0.31 eV, so that its light would peak at 1.40 eV.", "At a charge of −1 and −2, where it isn't stable, the last carriers may be the band's own, which only so small a cell holds near the defect. At a charge of +1 the hole is no deeper than so loose a carrier can come out too deep, so it may not be localised at all. The level (+1/0) lies so near the valence-band top that the charge +1 may not be stable. An electron that might trap itself beside it wasn't sought. Only the nearest neighbours are listed, so longer bonds may be left out."]}, "run_times": {"this_property": ["Our DFT code, r²SCAN single point (36 atoms, 12 k-points): 25 s on 4 vCPUs (AMD EPYC).", "Our DFT code, r²SCAN single point (36 atoms, 48 k-points): 17 s on 16 vCPUs (AMD EPYC).", "Our DFT code, r²SCAN single point with band energies, 3 runs (36 atoms): from 10 s (24 k-points, bands at 4 k-points) to 27 s (12 k-points, bands at 59 k-points) on 16 vCPUs (AMD EPYC), summing to 57 s.", "Our DFT code, HSE06 single point with band energies (36 atoms, 6 k-points, bands at 2 k-points): 2.8 min on 32 vCPUs (Intel Xeon).", "Our DFT code, r²SCAN DFPT Γ-point phonons, permittivity and Born charges with their ground state (36 atoms, 16 k-points, further k-points of its own for the field's response): 3.0 min on 16 vCPUs (AMD EPYC).", "pydefect, finite-size charge corrections, 22 runs: 2 to 6 s each on 4 vCPUs (AMD EPYC), summing to 55 s.", "Its runs, timed or not, include those on the perfect crystal, and any on an element, but not those behind its hull of competing phases."]}}